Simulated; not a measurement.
{"material": "P6₃/mmc Ti₂AlN(10-10) on P6₃/mmc Ti₂GaC(10-10)", "family": "joints between two conductors", "design": {"substrate": "Ti2GaC", "film": "Ti2AlN", "fit": 1}, "method": "One abrupt interface between two stoichiometric slabs in vacuum, at 0 K, with the film strained to the substrate. Indices are on the axes of each space group's standard setting. Each crystal was relaxed beforehand in r²SCAN+rVV10 in VASP. The learned potential PET-MAD ranked its faces and endings, and with D3 chose the arrangement, and but for magnetic metals and some other magnets set the film's thinning and inner displacements and each slab's far face, which DFT holds as they are. r²SCAN+rVV10 in our DFT code (PAW, 480 eV, dipole correction) relaxed up to 6 Å on each side of the interface, and the same atoms of each slab alone, for up to three pairs of endings. The values are those of the pair with the highest work of separation less the cost of its two cuts, which is the potential's less what the bare slabs gain in DFT.", "check_against_measurements": {"summary": "The works were compared with published values for 30 pairs. The 6 pairs of solid elements, whose values rest on estimated surface energies, were 0.27 J/m² off (root mean square), but the 24 of a metal on a carbide, nitride or boride, mostly measured as liquid drops and then raised by 28% (the median by which the solid metals' calculated surface energies exceed their liquids' measured surface tensions), were 1.3 J/m² too high on average, and their differences hardly beat predicting none (1.15 against 1.26 J/m²). The work functions of 41 faces, nearly all of elements, were 0.31 eV off, and 0.11 eV too low on average. Works between other compounds, and the distance, are unchecked. About a fifth of the library was added after this comparison: most of its magnets, ordered alloys and semimetals, every crystal of over 24 atoms, and those with Pr, Nd or a noble gas.", "properties": {"work of separation": {"bar": "missed, with an error in a change of 1.18 J/m², against a bar of 0.45 and 1.44 for predicting no change", "least_change_taken_as_resolved": "1.45 J/m²"}, "contact potential": {"bar": "missed, with an error in a change of 0.41 eV, against a bar of 0.30 and 0.82 for predicting no change", "least_change_taken_as_resolved": "0.45 eV"}}}, "warnings": ["Nothing tests how far the two crystals would react in time, or whether this interface could be grown. Other faces, endings or oxygen contents can give very different values."], "substrate": {"formula": "Ti2GaC", "space_group": "P6_3/mmc", "lattice_lengths_A": [3.064, 3.064, 13.316], "face": "(10-10)", "cells_in_the_ending": 1, "outer_planes_before_relaxing": "Ga, Ti₂ at 0.9 Å, C₂ at 1.8 Å, Ti₂Ga at 2.7 Å", "on_the_relaxed_bare_face": "each element's outermost atom lies at a depth of 0.0 Å for Ga, 0.7 Å for Ti and 1.3 Å for C", "bare_work_function_eV": 4.07}, "film": {"formula": "Ti2AlN", "space_group": "P6_3/mmc", "lattice_lengths_A": [2.975, 2.975, 13.605], "face": "(10-10)", "cells_in_the_ending": 1, "outer_planes_before_relaxing": "Al, Ti₂ at 0.9 Å, N₂ at 1.7 Å, Ti₂Al at 2.6 Å", "on_the_relaxed_bare_face": "each element's outermost atom lies at a depth of 0.0 Å for Al, 0.8 Å for Ti and 1.4 Å for N", "note": "The lattice lengths are the unstrained crystal's, and the bare levels the strained film's.", "bare_work_function_eV": 4.03}, "fit": "1 cell of Ti₂AlN(10-10) on 1 of Ti₂GaC(10-10), with [1-210] along [1-210], in 40.8 Å² and 80 atoms; the film is strained by +3.0% and −2.1% in the plane and +0.5% along its normal", "values": {"work_of_separation_J_per_m2": 4.43, "shortest_distance_across_A": 2.07, "contact_potential_eV": -0.04}, "standard_errors": {}, "definitions": {"work_of_separation_J_per_m2": "The energy to part the interface into two relaxed slabs, with the film still strained.", "shortest_distance_across_A": "The shortest distance between an atom of the substrate and one of the film.", "contact_potential_eV": "The film's work function less the substrate's, on the bare faces that join."}, "search": ["the learned potential PET-MAD, with D3's dispersion, relaxed 32 placings, and has a work of separation of 4.91 J/m² for this one", "Ti₂GaC ends, before relaxing and in one cell of its face, in Ga, Ti₂ at 0.9 Å, C₂ at 1.8 Å, Ti₂Ga at 2.7 Å", "Ti₂AlN ends, before relaxing and in one cell of its face, in Al, Ti₂ at 0.9 Å, N₂ at 1.7 Å, Ti₂Al at 2.6 Å"], "other_endings": [], "bonding": "shortest distance across 2.07 Å (N–Ti, the film's atom first); contacts within 1.17 times their covalent radii and 0.7 Å of both atoms' shortest: N–Ti 4.9 per nm² at 2.07 Å, Ti–C 4.9 per nm² at 2.09 Å, Ti–Ga 4.9 per nm² at 2.76 Å, Al–Ti 4.9 per nm² at 2.84 Å", "structure": {"cell_A": [[3.064, 0.0, 0.0], [0.0, 13.316, 0.0], [0.0, 0.0, 40.32]], "symbols": "Ga Ti Ti C C Ti Ti Ga Ti Ti Ga C C Ti Ti Ga Ti Ti Ga C C Ti Ti Ga Ti Ti Ga C C Ti Ti Ga Ti Ti Ga C C Ti Ti Ga Al Ti Ti N N Ti Ti Al Ti Ti Al N N Ti Ti Al Ti Ti Al N N Ti Ti Al Ti Ti Al N N Ti Ti Al Ti Ti Al N N Ti Ti Al", "substrate_atoms": 40, "positions_from_the_learned_potential_A": [[0.0, 9.98, 6.97], [1.53, 7.83, 7.73], [1.53, 12.14, 7.74], [3.06, 0.03, 8.4], [3.06, 6.62, 8.4], [1.53, 5.52, 9.36], [1.53, 1.14, 9.35], [1.53, 9.99, 9.44], [3.06, 7.81, 10.24], [0.0, 12.17, 10.24], [3.06, 3.33, 10.22], [1.53, 0.01, 11.1], [1.53, 6.65, 11.1], [0.0, 5.51, 11.99], [0.0, 1.14, 11.99], [3.06, 9.99, 11.97], [1.53, 7.8, 12.86], [1.53, 12.17, 12.86], [1.53, 3.33, 12.86], [0.0, 0.0, 13.75], [0.0, 6.66, 13.75], [1.53, 5.51, 14.63], [1.53, 1.15, 14.63], [1.53, 9.99, 14.63], [3.06, 7.81, 15.52], [0.0, 12.16, 15.52], [3.06, 3.33, 15.53], [1.53, 13.31, 16.39], [1.53, 6.66, 16.39], [3.06, 5.51, 17.27], [3.06, 1.15, 17.27], [3.06, 9.99, 17.38], [1.53, 7.78, 18.16], [1.53, 12.19, 18.16], [1.53, 3.33, 18.09], [0.0, 0.04, 19.04], [3.06, 6.62, 19.04], [1.53, 5.47, 19.91], [1.53, 1.19, 19.91], [3.06, 3.33, 20.91], [1.53, 3.32, 33.35], [0.0, 5.56, 32.64], [3.06, 1.08, 32.64], [1.53, 13.24, 32.02], [1.53, 6.73, 32.02], [3.06, 7.81, 31.1], [3.06, 12.17, 31.1], [3.06, 3.33, 30.99], [1.53, 5.54, 30.22], [1.53, 1.12, 30.23], [1.53, 9.99, 30.2], [3.06, 13.29, 29.38], [3.06, 6.68, 29.37], [1.53, 7.8, 28.51], [1.53, 12.18, 28.51], [1.53, 3.33, 28.5], [3.06, 5.53, 27.66], [3.06, 1.13, 27.66], [3.06, 9.99, 27.67], [1.53, 0.0, 26.8], [1.53, 6.66, 26.8], [3.06, 7.8, 25.94], [3.06, 12.18, 25.94], [3.06, 3.33, 25.94], [1.53, 5.53, 25.08], [1.53, 1.13, 25.08], [1.53, 9.99, 25.08], [3.06, 13.31, 24.22], [3.06, 6.66, 24.22], [1.53, 7.79, 23.36], [1.53, 12.19, 23.36], [1.53, 3.33, 23.39], [3.06, 5.52, 22.51], [3.06, 1.14, 22.51], [3.06, 9.99, 22.51], [1.53, 0.02, 21.64], [1.53, 6.64, 21.65], [3.06, 7.76, 20.78], [3.06, 12.22, 20.78], [1.53, 9.99, 19.97]], "relaxed_positions_A": [[0.0, 9.98, 6.97], [1.53, 7.83, 7.73], [1.53, 12.14, 7.74], [3.06, 0.03, 8.4], [3.06, 6.62, 8.4], [1.53, 5.52, 9.36], [1.53, 1.14, 9.35], [1.53, 9.99, 9.44], [3.06, 7.81, 10.24], [0.0, 12.17, 10.24], [3.06, 3.33, 10.22], [1.53, 0.01, 11.1], [1.53, 6.65, 11.1], [0.0, 5.51, 11.99], [0.0, 1.14, 11.99], [3.06, 9.99, 11.97], [1.53, 7.8, 12.86], [1.53, 12.17, 12.86], [1.53, 3.33, 12.86], [0.0, 0.0, 13.75], [0.0, 6.66, 13.75], [1.53, 5.51, 14.63], [1.53, 1.15, 14.63], [1.53, 9.99, 14.63], [3.06, 7.8, 15.52], [-0.0, 12.17, 15.52], [3.06, 3.33, 15.53], [1.53, 13.31, 16.4], [1.53, 6.66, 16.4], [3.06, 5.51, 17.27], [3.06, 1.15, 17.27], [3.06, 9.99, 17.33], [1.53, 7.79, 18.17], [1.53, 12.19, 18.17], [1.53, 3.33, 18.12], [-0.0, 0.03, 19.05], [3.06, 6.63, 19.05], [1.53, 5.48, 19.92], [1.53, 1.17, 19.92], [3.06, 3.33, 20.84], [1.53, 3.32, 33.36], [0.0, 5.56, 32.65], [3.07, 1.08, 32.65], [1.53, 13.24, 32.03], [1.53, 6.73, 32.03], [3.06, 7.81, 31.11], [3.07, 12.17, 31.11], [3.06, 3.33, 31.0], [1.53, 5.54, 30.23], [1.53, 1.12, 30.24], [1.53, 9.99, 30.21], [3.06, 13.29, 29.38], [3.06, 6.68, 29.38], [1.53, 7.8, 28.52], [1.53, 12.18, 28.51], [1.53, 3.33, 28.51], [3.06, 5.53, 27.67], [3.06, 1.13, 27.67], [3.06, 9.99, 27.68], [1.53, 0.0, 26.81], [1.53, 6.66, 26.81], [3.06, 7.8, 25.95], [3.06, 12.17, 25.95], [3.06, 3.33, 25.94], [1.53, 5.51, 25.1], [1.53, 1.14, 25.1], [1.53, 9.99, 25.1], [3.06, 13.32, 24.24], [3.06, 6.65, 24.24], [1.53, 7.79, 23.38], [1.53, 12.19, 23.38], [1.53, 3.33, 23.37], [3.06, 5.51, 22.53], [3.06, 1.15, 22.53], [3.06, 9.99, 22.53], [1.53, 0.03, 21.65], [1.53, 6.63, 21.65], [3.06, 7.76, 20.8], [3.06, 12.21, 20.8], [1.53, 9.99, 19.97]], "largest_force_eV_per_A": 0.036}, "run_times": ["structure search with the learned potential PET-MAD and D3 (80 atoms): 143 s on 16 vCPUs (AMD EPYC).", "r²SCAN+rVV10 relaxation of a slab in our DFT code, 3 runs (40 to 80 atoms): 43 to 205 s each on 16 vCPUs (AMD EPYC).", "r²SCAN+rVV10 single point of a slab in our DFT code, 3 runs (40 to 80 atoms): 36 to 170 s each on 16 vCPUs (AMD EPYC, Intel Xeon)."]}